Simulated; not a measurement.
{"formula": "Ba3Ni2O6", "space_group": "I4/mmm", "property": "band gap", "method": {"name": "HSE06, without phonons or spin–orbit coupling", "program": "dft", "known_error": "In our tests HSE06 left no gap in two magnets that are measured to have one of about 1 eV or more."}, "notes": ["The calculation keeps the crystal's symmetry, so it could miss a gap that needs orbitals or charges to order, or atoms to pair.", "The remaining notes are on the crystal's structure and ground state.", "r²SCAN+U can choose the wrong magnetic order, or give one to a crystal that really has none."], "caution": "The crystal's structure or ground state is in some doubt; see the notes after the results.", "structure": {"cell": {"a": 3.942, "c": 21.496}, "sites": [["Ba", "2a", 0, 0, 0], ["Ba", "4e", 0, 0, 0.1811], ["Ni", "4e", 0, 0, 0.3967], ["O", "4e", 0, 0, 0.3073], ["O", "8g", 0, 0.5, 0.0881]], "relaxed_in": "r²SCAN+U (U = 2.4 eV on Ni)", "starting_structure": "a calculated one from the Open Quantum Materials Database"}, "values": {"band_gap_eV": 0.0, "sizes_of_the_largest_moments_within_atomic_spheres_μB": {"Ni": 1.22, "O": 0.17}}, "ground_state": {"method": "r²SCAN+U", "program": "dft", "energy_above_hull_meV_per_atom": 64, "band_gap_eV": 0.0, "magnetic_order": "antiferromagnetic", "kind_of_order_is_decided_in_this_method": false}, "notes_on_the_results": {"notes": ["The remaining notes are on the crystal's structure and ground state.", "The magnetic order is undecided, since the lowest states are too close to rank with confidence.", "The crystal comes out as a metal with its U, which suits insulators: a U favours moments, and an order of charges or orbitals that would open a gap can be missed."]}, "run_times": {"this_property": ["HSE06 single point with band energies (22 atoms, 50 k-points, bands at 8 k-points, spin-polarised): 86 s on 16 vCPUs (AMD EPYC).", "HSE06 single point with band energies (22 atoms, 50 k-points, bands at 8 k-points, spin-polarised): 82 s on 32 vCPUs (AMD EPYC).", "PBEsol+U single point, 2 runs (22 atoms, 16 k-points, spin-polarised): 11 to 17 s each on 4 vCPUs (AMD EPYC).", "PBEsol+U search for the lowest filling of the orbitals (22 atoms, 16 k-points, spin-polarised, light settings): 27 s on 4 vCPUs (AMD EPYC).", "Together these used 70 vCPU-minutes."]}}